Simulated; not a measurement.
{"formula": "MgCo2Ga3", "space_group": "Cmcm", "property": "orbital make-up of the electronic states", "method": {"name": "r²SCAN, with Löwdin's projections of the states", "program": "our DFT code", "known_error": "In our tests on 61 crystals, our DFT code and VASP agreed within 0.05 eV on a centre and 1 point on a share nine times in ten, but another choice of orbitals often changes a share by 10 to 60% of itself, and typically moves a centre by 0.1 eV, or by 0.3 for an early metal's d and 0.7 for a metal's p."}, "notes": ["Our DFT code projects the states on free atoms' orbitals, made orthogonal by Löwdin's method, and our own script averages over energy, so counts and shares are approximate.", "A shell's centre is the mean energy of the middle 80% of its filled states, over all its element's atoms, and its marks are the means around their 10% and 90% points. Its count includes its share of the bonds, so a formally empty shell has one too.", "Energies are from the Fermi level, and states are counted down to −12 eV, or −17 for Ga 4s and Ga 4p. A shell may have gaps between its marks, so its centre is a mean and needn't be a level. Weight in a distant band can pull a mark far out, and the centre too.", "Densities of states are of both spins, and are converged to about 5%, except beside narrow peaks and in dips. Those at the Fermi level are averaged over about 0.1 eV, so beside a steep edge they take in its tail.", "The rest of the states lies in shells that aren't named, such as most elements' outer s, or in no orbital, as between the atoms. Most metals' empty p shells aren't projected on, so their neighbours' counts and shares take in part of that weight.", "The remaining notes are on the crystal's structure and ground state.", "r²SCAN puts the magnetic metals Cr, Fe and Co too low in energy beside many of their compounds, so one that has been made can seem unstable, most of all where that element is among its competing phases.", "r²SCAN can give a metal moments that are too large, or that the real one lacks, and can choose the wrong order."], "values": {"filled_shells": {"Co 3d": {"electrons_per_atom": 8.0, "centre_eV": -2.15, "lower_mark_eV": -3.8, "upper_mark_eV": -1.0}, "Ga 4s": {"electrons_per_atom": 1.2, "centre_eV": -7.08, "lower_mark_eV": -10.1, "upper_mark_eV": -3.3}, "Ga 4p": {"electrons_per_atom": 2.3, "centre_eV": -4.02, "lower_mark_eV": -8.4, "upper_mark_eV": -1.3}}, "states_at_the_fermi_level_per_eV_per_atom": 0.51, "mean_states_per_eV_per_atom_in_ranges_from_the_fermi_level": {"−1.5 to 0 eV": 0.69, "−0.3 to 0 eV": 0.36, "0 to 0.3 eV": 0.58, "0 to 1.5 eV": 0.48}, "shares_at_the_fermi_level_percent": {"Co 3d": 65, "Ga 4p": 24, "Ga 4s": 2, "the rest": 9}, "states_at_the_fermi_level_per_eV_per_atom_of_its_element": {"Co 3d": 0.99, "Ga 4s": 0.022, "Ga 4p": 0.24}}, "structure": {"cell": {"a": 8.635, "b": 8.044, "c": 5.291}, "sites": [["Mg", "4c", 0, 0.0549, 0.25], ["Co", "8e", 0.2668, 0, 0], ["Ga", "4c", 0, 0.4907, 0.25], ["Ga", "8g", 0.2218, 0.7561, 0.25]], "relaxed_in": "r²SCAN", "starting_structure": "a guess, made by putting other elements into another crystal's structure, and relaxing or resizing it with learned potentials"}, "ground_state": {"method": "r²SCAN", "program": "our DFT code", "energy_above_hull_meV_per_atom": 42, "magnetic_order": "antiferromagnetic"}, "notes_on_the_results": {"notes": ["Within 1.5 eV of the Fermi level the density of states, per eV and atom and averaged over about 0.1 eV, is highest (1.86) at −1.05 eV. It stays above half of that from −2.08 to −0.93 eV, which reaches beyond those 1.5 eV. Within 1.5 eV of the Fermi level it is lowest (0.055) at −0.75 eV."]}, "run_times": {"this_property": ["Our DFT code, r²SCAN single point with density of states (12 atoms, 252 k-points, 1,573-point k-mesh for the density of states, spin-polarised): 2.4 min on 16 vCPUs (AMD EPYC)."]}}